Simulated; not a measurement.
{"formula": "BaCu3Zn2", "space_group": "P6/mmm", "property": "plasma frequency and Fermi velocity", "method": {"name": "r²SCAN", "program": "The DFT code and BoltzTraP2 26.3.1", "known_error": "In our tests on 28 metals, its plasma frequencies missed the measured ones by 13% in the median and were mostly too high, most of all in the magnets Fe and FeSn, at 1.7 and 2.6 times the measured."}, "notes": ["BoltzTraP2 interpolated the bands from 952 irreducible k-points. The sums over the Fermi surface are at 300 K, without spin–orbit coupling. The plasma frequency is Drude's, unscreened. All electrons are taken to have one mean free path λ, which isn't calculated. Correlations that make electrons heavier are left out."], "values": {"plasma_frequency_eV": 5.81, "rms_fermi_velocity_1e5_m_per_s": 7.33, "resistivity_times_mean_free_path_1e-16_ohm_m2": 11.6, "lowest_plasma_frequency_eV": 4.67, "highest_plasma_frequency_eV": 7.59, "resistivity_times_mean_free_path_along_best_axis_1e-16_ohm_m2": 7.25, "resistivity_times_mean_free_path_along_worst_axis_1e-16_ohm_m2": 16.7}, "structure": {"cell": {"a": 5.629, "c": 3.902}, "sites": [["Ba", "1a", 0, 0, 0], ["Cu", "3g", 0.5, 0, 0.5], ["Zn", "2c", "1/3", "2/3", 0]], "relaxed_in": "r²SCAN", "starting_structure": "a calculated one from the Alexandria database"}, "ground_state": {"method": "r²SCAN", "program": "dft", "energy_above_hull_meV_per_atom": 80, "magnetic_order": "none"}, "notes_on_the_results": {"notes": ["The plasma frequency is 4.67 eV in the ab plane and 7.59 along c, with a root mean square of 5.81. On their own k-mesh, these sums have 0.43 states per eV and atom at the Fermi level.", "The resistivity times λ is 16.7 × 10⁻¹⁶ Ω m² in the ab plane and 7.25 along c, with a harmonic mean of 11.6.", "The remaining notes are on the crystal's structure and ground state.", "Another structure of this formula, one from Alexandria in space group Cmcm, lies 76 meV per atom below the crystal."]}, "run_times": {"this_property": ["r²SCAN single point with band energies, 5 runs (6 atoms, 490 k-points): from 13 s (bands at 70 k-points) to 29 s (bands at 320 k-points) on 4 vCPUs (Intel Xeon), summing to 97 s.", "r²SCAN single point with band energies, 2 runs (6 atoms, 490 k-points): 5 s (bands at 390 k-points) and 7 s (bands at 952 k-points) on 16 vCPUs (AMD EPYC).", "BoltzTraP2, band interpolation and Boltzmann transport, 4 runs (6 atoms, 4 bands): from 9 s (70 irreducible k-points) to 15 s (952 irreducible k-points) on 4 vCPUs (AMD EPYC), summing to 45 s.", "Together these used 13 vCPU-minutes."]}}